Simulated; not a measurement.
{"formula": "Sc4Ru2Sn5", "space_group": "P2/m", "property": "Mössbauer parameters", "of": {"nucleus": "119Sn"}, "method": {"name": "r²SCAN", "program": "dft", "known_error": "In our tests its isomer shifts missed 27 measured ones by 0.12 mm/s on average, and its splittings were typically a quarter off, and too large for tin(II)."}, "notes": ["The parameters are for atoms at rest. Velocities are for the γ ray of 23.87 keV. The splitting has the sign of eQVzz, for the excited level's tabulated quadrupole moment Q of −132 mb (Stone, IAEA, INDC(NDS)-0833, 2021). A site's number counts its element's sites in the structure's order.", "The isomer shift is against CaSnO₃ or SnO₂, from the density at the nucleus by a straight line that is fitted to the measured shifts of 27 sites. How well it ranks similar crystals hasn't been tested.", "Spin–orbit coupling is left out, which can move the gradients at and beside Sn. In our tests it moved some heavy elements' by next to nothing, and Bi's in Bi₂Se₃ by over half.", "Where the asymmetry is near 1, the signs and Vzz's axis say little."], "values": {"sites": {"Sn1": {"isomer_shift_mm_per_s": 2.24, "quadrupole_splitting_mm_per_s": 1.62, "Vzz_1e21_V_per_m2": -17.3, "asymmetry": 0.91, "Vzz_axis": "at 68° to its shortest bond (to Sn)"}, "Sn2": {"isomer_shift_mm_per_s": 2.08, "quadrupole_splitting_mm_per_s": 1.72, "Vzz_1e21_V_per_m2": -20.6, "asymmetry": 0.23, "Vzz_axis": "towards a neighbouring Ru"}, "Sn3": {"isomer_shift_mm_per_s": 2.04, "quadrupole_splitting_mm_per_s": 1.42, "Vzz_1e21_V_per_m2": -17.1, "asymmetry": 0.19, "Vzz_axis": "towards a neighbouring Ru"}}, "mean_isomer_shift_mm_per_s": 2.1}, "structure": {"cell": {"a": 7.601, "b": 3.297, "c": 9.369, "beta": 92.45}, "sites": [["Sc", "2m", 0.2978, 0, 0.5684], ["Sc", "2m", 0.2992, 0, 0.1505], ["Ru", "2n", 0.4138, 0.5, 0.3569], ["Sn", "1b", 0, 0.5, 0], ["Sn", "2n", 0.047, 0.5, 0.3385], ["Sn", "2n", 0.3615, 0.5, 0.8624]], "relaxed_in": "r²SCAN", "starting_structure": "a calculated one from the Alexandria database"}, "ground_state": {"method": "r²SCAN", "program": "dft", "energy_above_hull_meV_per_atom": 85, "magnetic_order": "none"}, "notes_on_the_results": {"notes": ["By Löwdin's projections, Sn1's valence shell holds 1.49 s and 2.74 p electrons, of which the p orbital along the axis of Vzz holds 1.05 electrons, and the two across it 0.84 each on average; Sn2's valence shell holds 1.48 s and 2.86 p electrons, of which the p orbital along the axis of Vzz holds 1.12 electrons, and the two across it 0.87 each on average; Sn3's valence shell holds 1.46 s and 2.84 p electrons, of which the p orbital along the axis of Vzz holds 1.05 electrons, and the two across it 0.89 each on average. These counts move charge from anions to cations, so they compare only between sites with like neighbours, and to about 0.03 electron. In our tests such counts followed large changes of a gradient, but not always those of about 10%. In a few test crystals an s electron was worth about +3.6 mm/s of shift, and a p electron −0.4."]}, "run_times": {"this_property": ["r²SCAN single point with electric field gradients, 2 runs (11 atoms): 13 s (360 k-points) and 24 s (780 k-points) on 16 vCPUs (AMD EPYC).", "r²SCAN single point (11 atoms, 360 k-points): 19 s on 16 vCPUs (AMD EPYC).", "Together these used 15 vCPU-minutes."]}}